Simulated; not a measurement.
{"formula": "HfZr3V8", "space_group": "R3m", "property": "relaxed structure and formation energy", "method": {"name": "r²SCAN", "program": "dft", "known_error": "On magnetic metals in our tests, it missed measured formation enthalpies by 0.08 eV per atom and volumes by 2% on average. Its competing phases and elements may have used any of our builds. Put on one zero, their energies agreed within 0.13 meV per atom in nine of ten, but about one magnetic run in fifty ended in another state."}, "notes": ["A learned potential took the relaxation's first steps, and DFT finished it. No distortion of lower symmetry was looked for, except any that an order of spins or orbitals brings, so the crystal may be unstable against one.", "The values with spin–orbit coupling rest on a further run, with no atom moved and the spins started along c. All the others leave it out.", "The hull is built from a list of measured and predicted phases of these elements, in the same method. Most of those were relaxed by a learned potential and then loosely by DFT, which in a few left the potential's cell as it was.", "In our tests the cohesive energies of 22 transition metals missed by 0.4 eV per atom on average, and a compound carries its elements' errors in proportion.", "The states at the Fermi level are averaged over about 0.1 eV.", "A label such as Zr1 counts that element's sites, in the structure's order.", "The formation energy is relative to hcp Hf, ω-Zr (lower in r²SCAN than its usual form) and bcc V.", "Our list of phases has no other structure of this formula, so none was compared.", "r²SCAN can give a metal moments that are too large, or that the real one lacks, and can choose the wrong order.", "r²SCAN's large moments on V made several metals' volumes over 5% too large in our tests."], "caution": "Some of these results are doubtful; see the notes after them.", "values": {"formation_energy_eV_per_atom": 0.056, "energy_above_hull_meV_per_atom": 64, "cohesive_energy_eV_per_atom": 5.01, "band_gap_eV": 0.0, "states_at_fermi_level_per_eV_per_atom": 1.46, "unenhanced_sommerfeld_coefficient_mJ_per_K2_per_mol_of_atoms": 3.43, "density_g_per_cm3": 7.0, "volume_Å3_per_atom": 16.99, "magnetic_order": "ferrimagnetic", "kind_of_order_is_decided_in_this_method": false, "net_moment_μB_per_formula_unit": 3.25, "formation_energy_with_spin_orbit_eV_per_atom": 0.054, "band_gap_with_spin_orbit_eV": 0.0, "states_at_fermi_level_with_spin_orbit_per_eV_per_atom": 1.46, "dimensions_of_bonding": 3, "is_polar": true, "nearest_neighbours_Å": {"V–V": 2.59, "Hf–V": 3.05, "Zr–V": 3.05}, "neighbours": {"Hf": "12 V (3 at 3.05, 6 at 3.06 and 3 at 3.09 Å) and 4 Zr (3 at 3.19 and 1 at 3.27 Å)", "Zr1": "12 V (3 at 3.05, 6 at 3.08 and 3 at 3.13 Å), 3 Zr at 3.19 Å and 1 Hf at 3.27 Å", "Zr2": "12 V (3 at 3.05, 6 at 3.08 and 3 at 3.13 Å) and 4 Zr (3 at 3.19 and 1 at 3.28 Å)", "Zr3": "12 V (3 at 3.05, 6 at 3.07 and 3 at 3.08 Å), 3 Hf at 3.19 Å and 1 Zr at 3.28 Å", "V1": "6 V (3 at 2.63 and 3 at 2.64 Å), 3 Hf at 3.05 Å and 3 Zr at 3.05 Å [icosahedron]", "V2": "6 V at 2.66 Å and 6 Zr at 3.05 Å [icosahedron]", "V3": "6 V at 2.59 to 2.66 Å, 5 Zr (2 at 3.07, 2 at 3.08 and 1 at 3.13 Å) and 1 Hf at 3.09 Å [icosahedron]", "V4": "6 V at 2.59 to 2.66 Å, 2 Hf at 3.06 Å and 4 Zr (3 at 3.08 and 1 at 3.13 Å) [icosahedron]"}, "lowest_mixture_of_other_formulas": [{"formula": "V", "share_of_atoms": 0.667}, {"formula": "HfZr2", "space_group": "P6/mmm", "share_of_atoms": 0.25, "formation_energy_eV_per_atom": -0.03, "structure_is_from": "OQMD"}, {"formula": "Zr", "share_of_atoms": 0.083}], "energy_above_that_mixture_meV_per_atom": 64}, "structure": {"cell": {"a": 5.196, "c": 26.161}, "sites": [["Hf", "3a", 0, 0, 0], ["Zr", "3a", 0, 0, 0.1249], ["Zr", "3a", 0, 0, 0.5001], ["Zr", "3a", 0, 0, 0.6255], ["V", "3a", 0, 0, 0.3129], ["V", "3a", 0, 0, 0.8125], ["V", "9b", 0.1663, 0.8337, 0.8966], ["V", "9b", 0.167, 0.833, 0.3953]], "relaxed_in": "r²SCAN", "before_relaxation": {"source": "a calculated one from the Alexandria database", "space_group": "R3m", "cell": {"a": 5.196, "c": 25.431}, "sites": [["Hf", "3a", 0, 0, 0], ["Zr", "3a", 0, 0, 0.1249], ["Zr", "3a", 0, 0, 0.5002], ["Zr", "3a", 0, 0, 0.6256], ["V", "3a", 0, 0, 0.3132], ["V", "3a", 0, 0, 0.8122], ["V", "9b", 0.1659, 0.8341, 0.8968], ["V", "9b", 0.1671, 0.8329, 0.3952]]}}, "notes_on_the_results": {"notes": ["In a separate calculation of its elastic constants at 0 K, a strain lowered the structure's energy, so it came out mechanically unstable. These values are for it undistorted.", "The magnetic order is undecided, since the lowest states are too close to rank with confidence.", "In its magnetic order, a distortion strains the crystal by up to 2.0% and shifts atoms by up to 0.02 Å, which is averaged out in the structure that is given."]}, "run_times": {"relaxation_and_ground_state": ["The learned potential PET-OMat, first guess at the structure, which DFT may not use (12 atoms): 10 s on 4 vCPUs (AMD EPYC).", "r²SCAN single point (12 atoms, 49 k-points, spin-polarised): 4.4 min on 4 vCPUs (AMD EPYC).", "r²SCAN single point, 5 runs (12 atoms, 256 k-points, spin-polarised, light settings): 76 s to 17 min each on 16 vCPUs (AMD EPYC), summing to 30 min.", "r²SCAN relaxation, 2 runs (12 atoms, 196 k-points, spin-polarised): 48 s (8 steps) and 1.8 min (10 steps) on 16 vCPUs (AMD EPYC).", "r²SCAN single point, 9 runs (12 atoms, 256 k-points, light settings): from 20 s to 61 s (spin-polarised) on 4 vCPUs (AMD EPYC), summing to 5.8 min.", "r²SCAN single point, 37 runs (spin-polarised): from 25 s to 3.1 min (both of those: 12 atoms, 256 k-points, light settings) on 16 vCPUs, summing to 29 min.", "r²SCAN single point with band energies (12 atoms, 500 k-points, bands at 298 k-points, spin-polarised): 93 s on 16 vCPUs (AMD EPYC).", "r²SCAN single point with density of states (12 atoms, 98 k-points, 784-point k-mesh for the density of states, spin-polarised): 45 s on 16 vCPUs (AMD EPYC).", "r²SCAN+SOC single point with density of states (12 atoms, 98 k-points, 784-point k-mesh for the density of states): 2.7 min on 16 vCPUs (AMD EPYC).", "Together these used 19 vCPU-hours."]}}